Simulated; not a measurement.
{"formula": "Se", "space_group": "C222_1", "property": "effective masses", "method": {"name": "r²SCAN+rVV10 without spin–orbit coupling or phonons, as the bare bands' conductivity masses, averaged over each edge's carriers at 300 K", "program": "The DFT code and BoltzTraP2 26.3.1", "known_error": "In our tests against HSE06 with spin–orbit coupling, r²SCAN's mean masses were 8% off for the electrons of 12 semiconductors and 13% off for the holes of nine, which were mostly too light."}, "notes": ["A carrier's mass is the harmonic mean over directions.", "The distance to the next band is the least at one k-point, among the states within 0.1 eV of the edge.", "Coordinates of k are in the reciprocal axes of the conventional cell.", "The remaining notes are on the crystal's structure and ground state.", "The gap in r²SCAN+rVV10 is typically 20 to 30% too narrow, by our tests."], "caution": "The crystal's structure or ground state is in some doubt; see the notes after the results.", "values": {"electron_mass_mₑ": 0.89, "electron_masses_by_direction_mₑ": {"along a": 0.78, "along c": 0.78, "along b": 1.2}, "electron_density_of_states_mass_mₑ": 2.3, "effective_density_of_conduction_states_at_300_K_per_cm3": 8.5e+19, "conduction_bottom_at": "near k = (0.43, 0.43, 0)", "distance_to_the_next_conduction_band_eV": 0.04, "hole_mass_mₑ": 0.92, "hole_masses_by_direction_mₑ": {"along c": 0.76, "along a": 0.93, "along b": 1.2}, "hole_density_of_states_mass_mₑ": 2.2, "effective_density_of_valence_states_at_300_K_per_cm3": 8.1e+19, "valence_top_at": "near k = (0, 1, 0.44)", "distance_to_the_next_valence_band_eV": 0.0}, "measured": ["Measured on Se (trigonal, P3121): hole mass 1.4 m_e (density-of-states)."], "structure": {"cell": {"a": 5.476, "b": 8.502, "c": 5.019}, "sites": [["Se", "8c", 0.1933, 0.1049, 0.1689]], "relaxed_in": "r²SCAN+rVV10", "starting_structure": "a calculated one from the Alexandria database"}, "ground_state": {"method": "r²SCAN+rVV10", "program": "dft", "energy_above_hull_meV_per_atom": 39, "magnetic_order": "none"}, "notes_on_the_results": {"notes": ["The remaining notes are on the crystal's structure and ground state.", "The crystal's relaxation began in space group P1 with 4 atoms in the primitive cell, and ended within 0.03 Å of the higher symmetry of space group C222_1.", "Another structure of this formula, a measured one (COD 9008579) in space group P3_221, lies 39 meV per atom below the crystal."]}, "run_times": {"this_property": ["r²SCAN+rVV10 single point with band energies, 3 runs (4 atoms, 90 k-points): from 7 s (bands at 2 k-points) to 15 s (bands at 263 k-points) on 4 vCPUs (AMD EPYC), summing to 35 s.", "r²SCAN+rVV10 single point with band energies, 3 runs (4 atoms, 90 k-points): from 8 s (bands at 297 k-points) to 9 s (bands at 320 k-points) on 16 vCPUs (AMD EPYC), summing to 26 s.", "BoltzTraP2, band interpolation and Boltzmann transport (4 atoms, 4 bands, 746 irreducible k-points): 20 s on 4 vCPUs (AMD EPYC).", "Together these used 11 vCPU-minutes."]}}